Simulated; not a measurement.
{"formula": "Zr4Rh7Sn6", "space_group": "Im-3m", "property": "relaxed structure and formation energy", "method": {"name": "r²SCAN", "program": "dft", "known_error": "On alloys and other crystals with few anions or none in our tests, it missed measured formation enthalpies by 0.05 eV per atom and volumes by 1.5% on average. Its competing phases and elements may have used any of our builds. Put on one zero, their energies agreed within 0.13 meV per atom in nine of ten, but about one magnetic run in fifty ended in another state."}, "notes": ["A learned potential took the relaxation's first steps, and DFT finished it. No distortion of lower symmetry was looked for, except any that an order of spins or orbitals brings, so the crystal may be unstable against one.", "The values with spin–orbit coupling rest on a further run, with no atom moved. All the others leave it out.", "The hull is built from a list of measured and predicted phases of these elements, in the same method. Most of those were relaxed by a learned potential and then loosely by DFT, which in a few left the potential's cell as it was.", "In our tests the cohesive energies of 22 transition metals missed by 0.4 eV per atom on average, and a compound carries its elements' errors in proportion.", "The states at the Fermi level are averaged over about 0.1 eV.", "A label such as Rh1 counts that element's sites, in the structure's order.", "The formation energy is relative to ω-Zr (lower in r²SCAN than its usual form), fcc Rh and grey Sn.", "Our list of phases has no other structure of this formula, so none was compared.", "r²SCAN puts grey tin, the reference for Sn, about 0.1 eV per atom too far below white tin, the metal (against the real difference in Mehl et al., arXiv:2010.07168). So a metal's formation energy can be about 0.1 eV too high for each Sn atom, as our fit to measured intermetallics also finds, with a wide scatter. That changes its energy above the hull only where elemental Sn is a competing phase."], "values": {"formation_energy_eV_per_atom": -0.694, "energy_above_hull_meV_per_atom": 92, "cohesive_energy_eV_per_atom": 5.42, "band_gap_eV": 0.0, "states_at_fermi_level_per_eV_per_atom": 0.43, "unenhanced_sommerfeld_coefficient_mJ_per_K2_per_mol_of_atoms": 1.01, "density_g_per_cm3": 9.59, "volume_Å3_per_atom": 18.31, "magnetic_order": "none", "formation_energy_with_spin_orbit_eV_per_atom": -0.693, "band_gap_with_spin_orbit_eV": 0.0, "states_at_fermi_level_with_spin_orbit_per_eV_per_atom": 0.43, "dimensions_of_bonding": 3, "is_polar": false, "nearest_neighbours_Å": {"Rh–Sn": 2.67, "Zr–Rh": 3.02}, "neighbours": {"Zr": "6 Rh at 3.02 Å and 6 Sn at 3.07 Å [distorted cuboctahedron]", "Rh1": "6 Sn at 2.67 Å [octahedron]", "Rh2": "4 Sn at 2.67 Å, 4 Rh at 3.02 Å and 4 Zr at 3.02 Å [cuboctahedron]", "Sn": "5 Rh at 2.67 Å and 4 Zr at 3.07 Å"}, "shortest_distances_of_other_pairs_Å": {"Sn–Sn": 3.21}, "lowest_mixture_of_other_formulas": [{"formula": "Zr2Rh3Sn2", "space_group": "R3m", "share_of_atoms": 0.824, "formation_energy_eV_per_atom": -0.867, "structure_is_by_analogy": true}, {"formula": "RhSn2", "space_group": "Fm-3m", "share_of_atoms": 0.176, "formation_energy_eV_per_atom": -0.407, "structure_is_by_analogy": true}], "energy_above_that_mixture_meV_per_atom": 92}, "structure": {"cell": {"a": 8.538}, "sites": [["Zr", "8c", 0.25, 0.25, 0.25], ["Rh", "2a", 0, 0, 0], ["Rh", "12d", 0.25, 0, 0.5], ["Sn", "12e", 0.3123, 0, 0]], "relaxed_in": "r²SCAN", "before_relaxation": {"source": "a guess, made by putting other elements into a known structure and scaling its cell", "space_group": "Im-3m", "cell": {"a": 8.682}, "sites": [["Zr", "8c", 0.25, 0.25, 0.25], ["Rh", "2a", 0, 0, 0], ["Rh", "12d", 0.25, 0, 0.5], ["Sn", "12e", 0.3198, 0, 0]]}}, "notes_on_the_results": {"notes": ["No lower state came from starting with parallel or opposed spins."]}, "run_times": {"relaxation_and_ground_state": ["The learned potential PET-MAD, first guess at the structure, which DFT may not use (17 atoms): 8 s on 4 vCPUs (AMD EPYC).", "r²SCAN single point, 7 runs (17 atoms): from 12 s (5×5×5 k-mesh, light settings) to 31 s (5×5×5 k-mesh, spin-polarised, light settings) on 4 vCPUs (Intel Xeon), summing to 2.6 min.", "r²SCAN single point, 3 runs (spin-polarised, light settings): from 16 s (17 atoms, 5×5×5 k-mesh) to 32 s (34 atoms, 54 k-points) on 16 vCPUs (Intel Xeon), summing to 73 s.", "r²SCAN relaxation (17 atoms, 5×5×5 k-mesh, 4 steps): 10 s on 16 vCPUs (Intel Xeon).", "r²SCAN single point with band energies (17 atoms, 6×6×6 k-mesh, bands at 47 k-points): 16 s on 16 vCPUs (Intel Xeon).", "r²SCAN single point with density of states (17 atoms, 4×4×4 k-mesh, 8×8×8 k-mesh for the density of states): 36 s on 4 vCPUs (Intel Xeon).", "r²SCAN+SOC single point with density of states (17 atoms, 4×4×4 k-mesh, 8×8×8 k-mesh for the density of states): 35 s on 16 vCPUs (Intel Xeon).", "Together these used 49 vCPU-minutes."]}}